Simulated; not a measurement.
{"formula": "K2BaSrI6", "space_group": "R3", "property": "electric field gradients and quadrupole couplings", "method": {"name": "r²SCAN+rVV10", "program": "dft", "known_error": "In our tests on 74 crystals, 83 quadrupole couplings of various elements lay typically 10% from the measured ones, and within 25% four times in five, though small ones can be far off."}, "notes": ["The gradients are for atoms at rest. Vzz is the tensor's principal value of largest size. A coupling is the size of eQVzz/h, for the isotope's tabulated quadrupole moment Q (Stone, IAEA, INDC(NDS)-0833, 2021). A site's number counts its element's sites in the structure's order.", "Spin–orbit coupling is left out, which can move the gradients at and beside I. In our tests it moved some heavy elements' by next to nothing, and Bi's in Bi₂Se₃ by over half.", "The remaining notes are on the crystal's structure and ground state.", "The gap of a halide in r²SCAN+rVV10 is typically 25 to 35% too narrow, by our tests.", "With spin–orbit coupling a gap in r²SCAN+rVV10 is usually too narrow, so it needn't be nearer the real one than the gap without."], "values": {"sites": {"K1": {"Vzz_1e21_V_per_m2": 0.54, "asymmetry": 0.0, "isotope": "39K", "quadrupole_coupling_size_MHz": 0.788, "highest_NQR_line_MHz": 0.394}, "K2": {"Vzz_1e21_V_per_m2": 0.42, "asymmetry": 0.0, "isotope": "39K", "quadrupole_coupling_size_MHz": 0.608, "highest_NQR_line_MHz": 0.304}, "Ba": {"Vzz_1e21_V_per_m2": 1.74, "asymmetry": 0.0, "isotope": "137Ba", "quadrupole_coupling_size_MHz": 9.92, "highest_NQR_line_MHz": 4.96}, "Sr": {"Vzz_1e21_V_per_m2": 0.37, "asymmetry": 0.0, "isotope": "87Sr", "quadrupole_coupling_size_MHz": 2.71, "highest_NQR_line_MHz": 0.451}, "I1": {"Vzz_1e21_V_per_m2": 9.36, "asymmetry": 0.49, "Vzz_axis": "at 15° to its shortest bond (to Sr)", "isotope": "127I", "quadrupole_coupling_size_MHz": 156, "highest_NQR_line_MHz": 44.7}, "I2": {"Vzz_1e21_V_per_m2": 8.22, "asymmetry": 0.45, "Vzz_axis": "at 19° to its shortest bond (to Sr)", "isotope": "127I", "quadrupole_coupling_size_MHz": 137, "highest_NQR_line_MHz": 39.6}}}, "structure": {"cell": {"a": 8.682, "c": 22.49}, "sites": [["K", "3a", 0, 0, 0], ["K", "3a", 0, 0, 0.4958], ["Ba", "3a", 0, 0, 0.2033], ["Sr", "3a", 0, 0, 0.6999], ["I", "9b", 0.0429, 0.3453, 0.7719], ["I", "9b", 0.0468, 0.6795, 0.2735]], "relaxed_in": "r²SCAN+rVV10", "starting_structure": "a calculated one from the Alexandria database"}, "ground_state": {"method": "r²SCAN+rVV10", "program": "dft", "energy_above_hull_meV_per_atom": 57, "magnetic_order": "none"}, "notes_on_the_results": {"notes": ["By Löwdin's projections, I1's p orbital along the axis of Vzz holds 1.78 electrons, and the two across it 1.87 each on average; I2's p orbital along the axis of Vzz holds 1.78 electrons, and the two across it 1.87 each on average. These counts move charge from anions to cations, so they compare only between sites with like neighbours, and to about 0.03 electron. In our tests an imbalance of under 0.2 electron followed the gradient poorly."]}, "run_times": {"this_property": ["r²SCAN+rVV10 single point with electric field gradients (10 atoms, 98 k-points): 78 s on 4 vCPUs (Intel Xeon).", "r²SCAN+rVV10 single point (10 atoms, 98 k-points): 92 s on 4 vCPUs (Intel Xeon).", "Together these used 11 vCPU-minutes."]}}